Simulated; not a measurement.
{"series": "Loss of acac from M(NMe2)3(acac) as a radical, in the gas", "what_changes": "the central atom, M", "about": "These values are gathered from the members' own records, and the series may have further members that aren't given here. A pair of members is compared in the methods that have both. The methods disagree on it if two put it in opposite orders, each by more than any stated margin, and it's otherwise too close to tell if one is within that margin. Signs are counted likewise. A percentage is null where the mean size is within the margin. Agreement between methods doesn't show that they're right.", "quantities": [{"quantity": "the reaction's enthalpy at 298 K, in kJ/mol", "methods_and_checks": [{"for": ["Ti(NMe2)3(acac)", "Zr(NMe2)3(acac)", "Hf(NMe2)3(acac)"], "about": "Single points, in Gaussian bases, on PBE0-D3(BJ) structures, with shared vibrational and spin–orbit terms. CCSD(T) is in a triple-zeta basis, with MP2's correction to quadruple zeta. A member may never have been made. The check that follows covers only the members that are marked as within it. On 30 measured transition metals' bond enthalpies (nearly all to F, Cl or methyl, and none of them to Zr or Hf), ωB97M-V is off by a mean of 18 kJ/mol (4.8%), and passes the marks that were set beforehand."}, {"for": ["Si(NMe2)3(acac)"], "about": "Single points, in Gaussian bases, on PBE0-D3(BJ) structures, with shared vibrational and spin–orbit terms. CCSD(T) is in a triple-zeta basis, with MP2's correction to quadruple zeta. A member may never have been made. The check that follows covers only the members that are marked as within it. On 36 measured main-group bond enthalpies (nearly all to H, halogens or alkyls, and none of them to Ga or In), ωB97M-V is off by a mean of 10 kJ/mol (3.1%), and passes the marks that were set beforehand."}], "members": [{"member": "Ti(NMe2)3(acac)", "note": "ωB97M-V's reaction energy is 37 kJ/mol below CCSD(T)'s 463 (both electronic), so the main value is unsure.", "ωB97M-V": 414.4, "PBE0-D3(BJ)": 415.7, "r²SCAN-D4": 437.9, "ωB97M(2)": 446.2, "CCSD(T)": 451.1}, {"member": "Zr(NMe2)3(acac)", "ωB97M-V": 511.8, "PBE0-D3(BJ)": 489.3, "r²SCAN-D4": 489.6, "ωB97M(2)": 511.8, "CCSD(T)": 508.2}, {"member": "Hf(NMe2)3(acac)", "ωB97M-V": 536.9, "PBE0-D3(BJ)": 512.0, "r²SCAN-D4": 513.3, "ωB97M(2)": 537.6, "CCSD(T)": 536.5}, {"member": "Si(NMe2)3(acac)", "ωB97M-V": 433.5, "PBE0-D3(BJ)": 405.0, "r²SCAN-D4": 395.2, "ωB97M(2)": 429.0, "CCSD(T)": 427.7}], "agreement": {"margin": 4.0, "all methods": {"on_each_member's_sign": {"agree": 4, "disagree": 0}, "on_each_pair's_order": {"agree": 5, "disagree": 1}}, "PBE0-D3(BJ) against ωB97M-V": {"on_each_member's_sign": {"agree": 4, "disagree": 0}, "on_each_pair's_order": {"agree": 5, "disagree": 1}, "mean_difference": -18.6, "mean_absolute_difference_as_percent_of_the_mean_size": 4.1, "mean_absolute_difference_in_changes_between_members_as_percent_of_their_mean_size": 20.6}, "r²SCAN-D4 against ωB97M-V": {"on_each_member's_sign": {"agree": 4, "disagree": 0}, "on_each_pair's_order": {"agree": 5, "disagree": 1}, "mean_difference": -15.2, "mean_absolute_difference_as_percent_of_the_mean_size": 5.7, "mean_absolute_difference_in_changes_between_members_as_percent_of_their_mean_size": 41.9}, "ωB97M(2) against ωB97M-V": {"on_each_member's_sign": {"agree": 4, "disagree": 0}, "on_each_pair's_order": {"agree": 5, "disagree": 1}, "mean_difference": 7.0, "mean_absolute_difference_as_percent_of_the_mean_size": 2.0, "mean_absolute_difference_in_changes_between_members_as_percent_of_their_mean_size": 24.6}, "CCSD(T) against ωB97M-V": {"on_each_member's_sign": {"agree": 4, "disagree": 0}, "on_each_pair's_order": {"agree": 5, "disagree": 1}, "mean_difference": 6.73, "mean_absolute_difference_as_percent_of_the_mean_size": 2.5, "mean_absolute_difference_in_changes_between_members_as_percent_of_their_mean_size": 29.3}}}]}